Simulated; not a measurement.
{"formula": "Ag3IrF6", "space_group": "P2_1/c", "property": "elastic stiffness", "method": {"name": "r²SCAN, from the stresses under strains of about 1% with the atoms relaxed, at 0 K", "program": "dft", "known_error": "In our tests of r²SCAN on semiconductors and insulators without moments, the bulk modulus was typically 6% from the measured one (167 crystals), and the shear modulus 4%, mostly too high (57)."}, "notes": ["The constants are the independent ones, in Voigt's notation, with x along a and y in the plane of a and b.", "The first three moduli are a polycrystal's, as Hill's means of Reuss's and Voigt's bounds, and they give the sound speeds and the Debye temperature. The hydrostatic bulk modulus is a single crystal's, in the limit of zero pressure. The minimum conductivity is Cahill's estimate of what vibrations alone would carry in the same solid fully disordered, at high temperature, and isn't the crystal's.", "An elastically stable crystal can still have unstable vibrations.", "The values leave out spin–orbit coupling.", "The remaining notes are on the crystal's structure and ground state.", "The ground state's two gaps alone don't show whether spin–orbit coupling has inverted the bands.", "r²SCAN puts Cu's and Ag's filled d levels too high, so such a compound's gap is typically 1 to 2 eV too narrow, and can close.", "With spin–orbit coupling a gap in r²SCAN is usually too narrow, unless the bands are inverted, so it needn't be nearer the real one than the gap without."], "caution": "Some of these results are doubtful; see the notes after them.", "values": {"bulk_modulus_GPa": 54.7, "shear_modulus_GPa": 5.4, "young_modulus_GPa": 15.6, "poisson_ratio": 0.45, "elastically_stable": true, "elastic_constants_GPa": {"C11": 71.7, "C12": 72.2, "C13": 50.1, "C22": 84.1, "C23": 53.1, "C33": 56.4, "C44": 5.3, "C55": 8.4, "C66": 8.1, "C15": 3.9, "C25": -0.1, "C35": 6.8, "C46": -4.1}, "density_g_per_cm3": 7.33, "hydrostatic_bulk_modulus_GPa": 46.8, "bulk_modulus_bounds_GPa": [46.8, 62.6], "shear_modulus_bounds_GPa": [3.9, 6.8], "universal_anisotropy_index": 4.1, "bulk_over_shear_modulus": 10.2, "young_moduli_along_x_y_z_GPa": [7.7, 8.3, 17.1], "linear_compressibilities_along_x_y_z_per_TPa": [14.8, -13.6, 20.2], "longitudinal_sound_speed_km_per_s": 2.9, "transverse_sound_speed_km_per_s": 0.85, "mean_sound_speed_km_per_s": 0.97, "debye_temperature_K": 120, "minimum_lattice_thermal_conductivity_W_per_m_K": 0.44}, "structure": {"cell": {"a": 5.814, "b": 6.18, "c": 9.292, "beta": 121.28}, "sites": [["Ag", "2a", 0, 0, 0], ["Ag", "4e", 0.2051, 0.0749, 0.7459], ["Ir", "2d", 0.5, 0, 0.5], ["F", "4e", 0.165, 0.1617, 0.4493], ["F", "4e", 0.2568, 0.7389, 0.4172], ["F", "4e", 0.4104, 0.062, 0.2634]], "relaxed_in": "r²SCAN", "starting_structure": "a calculated one from the Alexandria database"}, "ground_state": {"method": "r²SCAN", "program": "dft", "energy_above_hull_meV_per_atom": 13, "magnetic_order": "none"}, "notes_on_the_results": {"notes": ["The crystal is so anisotropic that its polycrystal's shear modulus, and what follows from that, is only a rough guide."]}, "run_times": {"this_property": ["r²SCAN relaxation in a fixed cell for the elastic constants, 9 runs (20 atoms, 200 k-points): from 25 s to 2.2 min (both of those: 5 steps) on 16 vCPUs, summing to 10 min.", "r²SCAN single point for the elastic constants (20 atoms, 200 k-points): 18 s on 16 vCPUs (Intel Xeon).", "Together these used 2.9 vCPU-hours."]}}